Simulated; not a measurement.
{"material": "amorphous MgO on monolayer WSe₂", "family": "amorphous insulators on monolayer channels", "design": {"channel": "WSe2", "host": "Mg", "guest": "Mg", "share": 0.2, "nitrogen": 0}, "what": "one periodic stack of amorphous MgO and monolayer WSe₂, with two interfaces", "formula": "Mg78W12H8O82Se24", "method": "A stack is periodic, with one perfect trigonal prismatic sheet of 12 formula units between the two faces of a film of the insulator. The film was melted and quenched alone by the learned potential PET-MAD, with every mass set to 25 u, and four hydrogens on each face, which extra anions balance (two H₂O in an oxide). Restraints kept it within 21 Å, the anions apart, and each hydrogen on an anion near its face. That potential, with D3's dispersion, laid the sheet on the film and set the stack's height. Then r²SCAN+rVV10 relaxed its atoms for up to about eight steps at Γ, and r²SCAN at one other k-point lined up the sheet and the film's middle by the potentials at their atoms. The insulator's edges are medians over 6 cells of the glass alone, which PET-MAD quenched and r²SCAN relaxed. They are from PBE0 with 1/ε∞ of exact exchange, in one snapshot of PET-MAD's zero-point and 300 K vibrations. The sheet is cut from the 2H crystal, as r²SCAN+rVV10 relaxes that. Its edges are the free sheet's in HSE06, each moved as spin–orbit coupling moves r²SCAN's. The code is our DFT code, but for the crystal, the spin–orbit shifts and the glass's ε∞, which are VASP's.", "check_against_measurements": {"summary": "This method failed its check, against 20 barriers for holes by photoemission on MoS₂ and WS₂ of one or more layers. A change of insulator was 1.31 eV off (root mean square), where 0.5 was allowed and predicting no change gives 1.28. The values were 1.0 eV off, and the worst, one each of TiO₂ and ZnO, 2.5 eV. Three changes of channel on silica were 0.95 eV off, against 0.57. Six conduction edges by internal photoemission were from 0.4 eV too low to 1.4 eV too high. These figures are from before hydrogen was tethered to the anions in the melt. The channel's gap, which the barrier for electrons subtracts, is unchecked, as are the density, the permittivity and the bonds.", "properties": {}}, "caveats": ["The barriers rest on the dipoles of the film's faces, which the potential and the assumed amount of hydrogen set, and the standard errors leave that out. The potential feels no long-range field, and nothing keeps a film unpolarised. So a stack's barriers are for the film's middle, between faces whose own can differ by 2 eV. An insulator that is grown on a sheet may meet it quite differently, and its screening of the sheet's gap isn't included.", "A stack has a gap if r²SCAN gives it over 0.3 eV at its one k-point. The others are averaged in, and the mean is unsound if they are the majority.", "By our own rule, a cell is partly crystallised if its cations' strongest Bragg peak is over half a perfect crystal's. Glassy ones have 0.15 to 0.4 of it, and some lie between.", "The hybrid's gaps of these glasses can miss those of real films by about 2 eV either way. Silica's is 9.9 eV against a measured 8.9 (Afanas'ev and Stesmans, 2000).", "The quick quench leaves defects in some films, such as molecules of water, or silicon with under four anions."], "this_stack": {"electron_barrier_ev": 2.163, "hole_barrier_ev": 1.734, "r2scan_gap_at_one_k_point_ev": 1.15}, "mean_of_all_stacks": {"electron_barrier_ev": 2.103, "hole_barrier_ev": 1.795, "percent_with_a_gap": 100.0}, "partly_crystallised": false, "strongest_bragg_peak_of_the_cations": 0.168, "closest_pair_across_without_hydrogen": {"atoms": "Se–O", "angstrom": 3.0}, "hydrogens_on_no_anion": 0, "oxygens_with_two_or_more_hydrogens": 0, "quench_ps": 15.0, "structure_from_learned_potential": {"lattice_angstrom": [[11.424, 0.0, 0.0], [-5.712, 9.894, 0.0], [0.0, 0.0, 26.681]], "sites_fractional": [["W", 0.1583, 0.669, 0.0551], ["Se", 0.825, 0.3367, 0.9926], ["Se", 0.8283, 0.3404, 0.1152], ["W", 0.3251, 0.0032, 0.0552], ["Se", 0.991, 0.6689, 0.9933], ["Se", 0.9911, 0.6693, 0.1172], ["W", 0.1577, 0.1695, 0.0552], ["Se", 0.8239, 0.836, 0.9931], ["Se", 0.8246, 0.8355, 0.1178], ["W", 0.3233, 0.5016, 0.0554], ["Se", 0.9909, 0.1681, 0.9926], ["Se", 0.9921, 0.1703, 0.118], ["W", 0.4899, 0.8354, 0.0561], ["Se", 0.1588, 0.5031, 0.9924], ["Se", 0.1574, 0.5024, 0.1177], ["W", 0.4911, 0.3364, 0.0551], ["Se", 0.1581, 0.0025, 0.9929], ["Se", 0.1577, 0.0027, 0.1173], ["W", 0.6575, 0.6691, 0.0553], ["Se", 0.3241, 0.3361, 0.9928], ["Se", 0.324, 0.3355, 0.1176], ["W", 0.8266, 0.0033, 0.0558], ["Se", 0.4896, 0.6687, 0.9938], ["Se", 0.4905, 0.6685, 0.1179], ["W", 0.6576, 0.1722, 0.0554], ["Se", 0.3255, 0.8362, 0.993], ["Se", 0.3234, 0.8359, 0.1178], ["W", 0.8237, 0.5042, 0.0546], ["Se", 0.4912, 0.1699, 0.9927], ["Se", 0.4909, 0.1704, 0.1177], ["W", 0.9909, 0.8362, 0.0552], ["Se", 0.6569, 0.5032, 0.9924], ["Se", 0.6578, 0.503, 0.1176], ["W", 0.9935, 0.3364, 0.0546], ["Se", 0.6584, 0.005, 0.9956], ["Se", 0.659, 0.0046, 0.1176], ["O", 0.2468, 0.2787, 0.8162], ["Mg", 0.8522, 0.1863, 0.3698], ["O", 0.6211, 0.9926, 0.6974], ["Mg", 0.9256, 0.0739, 0.4591], ["Mg", 0.2381, 0.8636, 0.833], ["O", 0.4545, 0.2913, 0.5993], ["O", 0.7584, 0.164, 0.3093], ["O", 0.5992, 0.4725, 0.3739], ["Mg", 0.7478, 0.7416, 0.6411], ["Mg", 0.9709, 0.5352, 0.7634], ["O", 0.4974, 0.1558, 0.8101], ["O", 0.0337, 0.0033, 0.4295], ["O", 0.9044, 0.4392, 0.7012], ["O", 0.7406, 0.1864, 0.7763], ["Mg", 0.7845, 0.7636, 0.5225], ["O", 0.814, 0.8104, 0.3502], ["Mg", 0.1904, 0.4534, 0.4157], ["Mg", 0.4319, 0.3123, 0.4403], ["Mg", 0.2584, 0.6507, 0.7924], ["Mg", 0.6355, 0.0907, 0.4287], ["Mg", 0.3703, 0.2043, 0.8446], ["Mg", 0.1414, 0.368, 0.8355], ["O", 0.5554, 0.4415, 0.7722], ["Mg", 0.4957, 0.5927, 0.4863], ["Mg", 0.4987, 0.7454, 0.5789], ["O", 0.2849, 0.4896, 0.3428], ["O", 0.7058, 0.9022, 0.7884], ["Mg", 0.0841, 0.7003, 0.3148], ["Mg", 0.504, 0.2817, 0.5271], ["Mg", 0.9139, 0.5763, 0.6541], ["O", 0.9902, 0.2473, 0.5714], ["O", 0.4763, 0.7578, 0.5064], ["Mg", 0.6669, 0.9413, 0.511], ["O", 0.3487, 0.0124, 0.6284], ["Mg", 0.4726, 0.9289, 0.3419], ["Mg", 0.0242, 0.1534, 0.2874], ["Mg", 0.4484, 0.7187, 0.8649], ["O", 0.715, 0.2066, 0.6284], ["O", 0.1067, 0.9782, 0.557], ["Mg", 0.2134, 0.9218, 0.6801], ["Mg", 0.7446, 0.6185, 0.3219], ["O", 0.3292, 0.2305, 0.3772], ["Mg", 0.2769, 0.0554, 0.3357], ["O", 0.0689, 0.2813, 0.4647], ["O", 0.9152, 0.4574, 0.4832], ["Mg", 0.6971, 0.8376, 0.399], ["Mg", 0.7255, 0.8202, 0.85], ["O", 0.2343, 0.1003, 0.7136], ["Mg", 0.6294, 0.3163, 0.775], ["O", 0.6184, 0.8505, 0.8968], ["O", 0.0422, 0.2469, 0.357], ["O", 0.9245, 0.7015, 0.2874], ["O", 0.8978, 0.6384, 0.4158], ["O", 0.1618, 0.1816, 0.6265], ["Mg", 0.8059, 0.1147, 0.2433], ["Mg", 0.5689, 0.7245, 0.7618], ["Mg", 0.5538, 0.0142, 0.7988], ["O", 0.9078, 0.1941, 0.6864], ["Mg", 0.9437, 0.3046, 0.5079], ["O", 0.4456, 0.9383, 0.4184], ["O", 0.0002, 0.4955, 0.3301], ["Mg", 0.0292, 0.6711, 0.4726], ["Mg", 0.1672, 0.6293, 0.6146], ["O", 0.2959, 0.5458, 0.8434], ["O", 0.5076, 0.3933, 0.8703], ["O", 0.1175, 0.0631, 0.3101], ["O", 0.2915, 0.7624, 0.3265], ["Mg", 0.6013, 0.5091, 0.7038], ["O", 0.6873, 0.366, 0.2961], ["Mg", 0.9254, 0.4824, 0.3994], ["O", 0.3676, 0.9418, 0.723], ["O", 0.9678, 0.5039, 0.5976], ["O", 0.7308, 0.2326, 0.2203], ["O", 0.8479, 0.9611, 0.5202], ["O", 0.201, 0.8681, 0.4658], ["Mg", 0.2449, 0.3302, 0.497], ["Mg", 0.079, 0.8006, 0.5733], ["O", 0.1725, 0.6204, 0.4356], ["O", 0.1423, 0.8654, 0.3591], ["O", 0.7344, 0.1484, 0.497], ["O", 0.7282, 0.5404, 0.6447], ["O", 0.2219, 0.7502, 0.5546], ["Mg", 0.9829, 0.0511, 0.5755], ["Mg", 0.3415, 0.5619, 0.6754], ["Mg", 0.4925, 0.4826, 0.5938], ["Mg", 0.4071, 0.429, 0.3645], ["O", 0.5938, 0.9517, 0.5809], ["O", 0.5716, 0.4553, 0.4884], ["O", 0.5999, 0.6487, 0.2813], ["O", 0.051, 0.4199, 0.7824], ["O", 0.6956, 0.7118, 0.7136], ["O", 0.8369, 0.7432, 0.824], ["O", 0.9968, 0.2941, 0.2571], ["Mg", 0.1763, 0.3474, 0.6003], ["O", 0.861, 0.9475, 0.6347], ["Mg", 0.1304, 0.1479, 0.3794], ["O", 0.9668, 0.2777, 0.8705], ["O", 0.563, 0.8188, 0.3494], ["O", 0.5373, 0.2151, 0.4425], ["O", 0.3046, 0.1908, 0.4966], ["Mg", 0.6756, 0.5517, 0.8256], ["Mg", 0.8012, 0.0601, 0.7461], ["Mg", 0.412, 0.4626, 0.8196], ["Mg", 0.356, 0.0784, 0.7595], ["O", 0.5848, 0.2634, 0.7009], ["O", 0.1045, 0.7811, 0.8873], ["Mg", 0.3357, 0.253, 0.6644], ["O", 0.4298, 0.457, 0.6667], ["O", 0.0779, 0.7533, 0.6475], ["Mg", 0.6394, 0.1438, 0.5591], ["Mg", 0.3893, 0.0348, 0.4658], ["O", 0.9646, 0.0271, 0.7477], ["O", 0.6815, 0.7236, 0.4574], ["Mg", 0.4359, 0.8287, 0.6983], ["Mg", 0.3901, 0.9116, 0.5795], ["O", 0.5637, 0.6497, 0.8298], ["Mg", 0.6415, 0.3418, 0.6251], ["O", 0.1084, 0.6992, 0.7925], ["Mg", 0.7232, 0.317, 0.4727], ["O", 0.3546, 0.4496, 0.4397], ["Mg", 0.8536, 0.5085, 0.5456], ["Mg", 0.0147, 0.0848, 0.6775], ["O", 0.4471, 0.0731, 0.5359], ["Mg", 0.2474, 0.804, 0.398], ["Mg", 0.7032, 0.5732, 0.4342], ["O", 0.3307, 0.4563, 0.5543], ["O", 0.7687, 0.2922, 0.4001], ["Mg", 0.5059, 0.078, 0.6733], ["Mg", 0.0393, 0.3737, 0.7123], ["O", 0.3864, 0.6656, 0.7376], ["O", 0.2297, 0.0254, 0.8172], ["Mg", 0.2934, 0.1072, 0.5772], ["Mg", 0.9232, 0.325, 0.6216], ["Mg", 0.7549, 0.2438, 0.7029], ["Mg", 0.5929, 0.2843, 0.365], ["Mg", 0.1392, 0.9976, 0.4852], ["Mg", 0.8688, 0.3217, 0.8227], ["O", 0.8637, 0.9851, 0.263], ["O", 0.3977, 0.8376, 0.826], ["Mg", 0.1417, 0.1058, 0.7789], ["Mg", 0.9632, 0.6809, 0.8393], ["Mg", 0.3959, 0.6731, 0.3264], ["Mg", 0.1069, 0.4094, 0.3126], ["O", 0.5868, 0.9546, 0.2565], ["Mg", 0.973, 0.8301, 0.3915], ["O", 0.6302, 0.6815, 0.5797], ["Mg", 0.8383, 0.8378, 0.7602], ["Mg", 0.7342, 0.0267, 0.6368], ["O", 0.4667, 0.0982, 0.326], ["Mg", 0.8608, 0.3567, 0.2819], ["Mg", 0.955, 0.8854, 0.2915], ["O", 0.1526, 0.4565, 0.6535], ["O", 0.7681, 0.0285, 0.4162], ["O", 0.3744, 0.7247, 0.6345], ["Mg", 0.6005, 0.1453, 0.2751], ["O", 0.6883, 0.3374, 0.5487], ["Mg", 0.6907, 0.8539, 0.295], ["O", 0.9176, 0.697, 0.5293], ["Mg", 0.3008, 0.739, 0.4894], ["O", 0.8198, 0.4742, 0.8138], ["H", 0.5295, 0.9054, 0.2288], ["H", 0.7288, 0.2627, 0.187], ["H", 0.584, 0.6167, 0.2473], ["H", 0.651, 0.3952, 0.2696], ["H", 0.5085, 0.4112, 0.9056], ["H", 0.1, 0.8333, 0.9144], ["H", 0.6343, 0.9199, 0.9205], ["H", 0.9484, 0.2395, 0.9034]]}, "structure_after_r2scan": {"lattice_angstrom": [[11.424, 0.0, 0.0], [-5.712, 9.894, 0.0], [0.0, 0.0, 26.681]], "sites_fractional": [["W", 0.168, 0.6883, 0.0577], ["Se", 0.8359, 0.3565, 0.9947], ["Se", 0.8391, 0.3598, 0.1186], ["W", 0.3354, 0.0219, 0.0578], ["Se", 0.0017, 0.6887, 0.9951], ["Se", 0.0016, 0.6888, 0.1206], ["W", 0.1682, 0.1882, 0.058], ["Se", 0.8347, 0.8549, 0.9951], ["Se", 0.835, 0.8551, 0.1208], ["W", 0.3342, 0.5216, 0.0585], ["Se", 0.002, 0.1878, 0.9953], ["Se", 0.0019, 0.1891, 0.1207], ["W", 0.5014, 0.8547, 0.0581], ["Se", 0.1694, 0.5226, 0.9948], ["Se", 0.1676, 0.5218, 0.1208], ["W", 0.5013, 0.3553, 0.0578], ["Se", 0.1687, 0.0218, 0.9954], ["Se", 0.1683, 0.0214, 0.1206], ["W", 0.6679, 0.689, 0.058], ["Se", 0.3343, 0.3555, 0.9955], ["Se", 0.3347, 0.3546, 0.1208], ["W", 0.8357, 0.0217, 0.0579], ["Se", 0.4996, 0.6869, 0.9959], ["Se", 0.5016, 0.6886, 0.121], ["W", 0.669, 0.1907, 0.0579], ["Se", 0.3353, 0.8549, 0.9951], ["Se", 0.3346, 0.8549, 0.1205], ["W", 0.8356, 0.524, 0.0573], ["Se", 0.5017, 0.1889, 0.9951], ["Se", 0.5016, 0.1891, 0.1205], ["W", 0.0013, 0.8549, 0.0579], ["Se", 0.6678, 0.5228, 0.995], ["Se", 0.6685, 0.5221, 0.1204], ["W", 0.0034, 0.3559, 0.0573], ["Se", 0.6686, 0.0238, 0.9965], ["Se", 0.6691, 0.023, 0.1202], ["O", 0.25, 0.2811, 0.8158], ["Mg", 0.8442, 0.1763, 0.3688], ["O", 0.6201, 0.9861, 0.6994], ["Mg", 0.9207, 0.0674, 0.4577], ["Mg", 0.2466, 0.8704, 0.8292], ["O", 0.4498, 0.2856, 0.599], ["O", 0.7535, 0.1516, 0.3072], ["O", 0.5963, 0.4672, 0.3713], ["Mg", 0.7457, 0.737, 0.6413], ["Mg", 0.9729, 0.5368, 0.7641], ["O", 0.5017, 0.1584, 0.8112], ["O", 0.0302, 0.9991, 0.4281], ["O", 0.9018, 0.4383, 0.7029], ["O", 0.7433, 0.188, 0.7762], ["Mg", 0.7816, 0.757, 0.5215], ["O", 0.8116, 0.8056, 0.3486], ["Mg", 0.188, 0.4504, 0.4157], ["Mg", 0.4262, 0.3043, 0.4393], ["Mg", 0.2584, 0.6468, 0.7934], ["Mg", 0.6285, 0.0827, 0.4295], ["Mg", 0.3739, 0.2068, 0.8438], ["Mg", 0.145, 0.3691, 0.8356], ["O", 0.5585, 0.4406, 0.7739], ["Mg", 0.4924, 0.5866, 0.4849], ["Mg", 0.4968, 0.7402, 0.5789], ["O", 0.2791, 0.4807, 0.3413], ["O", 0.7108, 0.9021, 0.7896], ["Mg", 0.0759, 0.6907, 0.3136], ["Mg", 0.5004, 0.2776, 0.5264], ["Mg", 0.9113, 0.5726, 0.6544], ["O", 0.9839, 0.2418, 0.5708], ["O", 0.4751, 0.7521, 0.5064], ["Mg", 0.665, 0.9361, 0.5111], ["O", 0.3481, 0.005, 0.6293], ["Mg", 0.4644, 0.9182, 0.3444], ["Mg", 0.0171, 0.1443, 0.2855], ["Mg", 0.4534, 0.7215, 0.8642], ["O", 0.7065, 0.1999, 0.6297], ["O", 0.1047, 0.9726, 0.5574], ["Mg", 0.2146, 0.9201, 0.6817], ["Mg", 0.7404, 0.6156, 0.32], ["O", 0.326, 0.2235, 0.3754], ["Mg", 0.2713, 0.0469, 0.3342], ["O", 0.0647, 0.2752, 0.4633], ["O", 0.9104, 0.4503, 0.4824], ["Mg", 0.6915, 0.8301, 0.3971], ["Mg", 0.728, 0.8207, 0.851], ["O", 0.237, 0.1025, 0.7123], ["Mg", 0.636, 0.3179, 0.7769], ["O", 0.6223, 0.8462, 0.9018], ["O", 0.0331, 0.236, 0.3542], ["O", 0.918, 0.6915, 0.2841], ["O", 0.8934, 0.6312, 0.4149], ["O", 0.1553, 0.1783, 0.626], ["Mg", 0.7992, 0.1048, 0.241], ["Mg", 0.5723, 0.7259, 0.762], ["Mg", 0.5474, 0.0127, 0.7924], ["O", 0.9045, 0.193, 0.6861], ["Mg", 0.9392, 0.2978, 0.5067], ["O", 0.437, 0.9273, 0.4199], ["O", 0.9933, 0.4863, 0.3292], ["Mg", 0.0249, 0.6634, 0.4724], ["Mg", 0.1648, 0.6243, 0.6144], ["O", 0.2988, 0.5465, 0.8457], ["O", 0.5071, 0.3928, 0.8722], ["O", 0.115, 0.058, 0.3074], ["O", 0.2835, 0.7549, 0.3265], ["Mg", 0.599, 0.505, 0.7046], ["O", 0.6763, 0.346, 0.2946], ["Mg", 0.9189, 0.4739, 0.3986], ["O", 0.3737, 0.9451, 0.7264], ["O", 0.9637, 0.4988, 0.5981], ["O", 0.7226, 0.2201, 0.2179], ["O", 0.8465, 0.9554, 0.5194], ["O", 0.192, 0.8619, 0.4647], ["Mg", 0.2406, 0.3237, 0.4962], ["Mg", 0.076, 0.7947, 0.5733], ["O", 0.1693, 0.6151, 0.435], ["O", 0.1326, 0.8572, 0.3571], ["O", 0.7298, 0.1424, 0.4967], ["O", 0.7248, 0.5346, 0.6455], ["O", 0.2193, 0.7448, 0.5541], ["Mg", 0.9804, 0.0457, 0.5753], ["Mg", 0.3395, 0.5583, 0.676], ["Mg", 0.4873, 0.4776, 0.5934], ["Mg", 0.4027, 0.4213, 0.3631], ["O", 0.5915, 0.947, 0.5811], ["O", 0.5673, 0.4484, 0.4867], ["O", 0.6038, 0.6443, 0.2766], ["O", 0.0555, 0.4227, 0.7826], ["O", 0.6986, 0.7093, 0.7149], ["O", 0.8422, 0.7455, 0.826], ["O", 0.9914, 0.2867, 0.2542], ["Mg", 0.1703, 0.3434, 0.5993], ["O", 0.8571, 0.9432, 0.6351], ["Mg", 0.1264, 0.1423, 0.3773], ["O", 0.9704, 0.2795, 0.8712], ["O", 0.5564, 0.8089, 0.3466], ["O", 0.5321, 0.2074, 0.4417], ["O", 0.3, 0.1838, 0.4955], ["Mg", 0.6801, 0.5533, 0.8265], ["Mg", 0.8011, 0.0588, 0.7463], ["Mg", 0.4153, 0.464, 0.8203], ["Mg", 0.3711, 0.0974, 0.7559], ["O", 0.5776, 0.2549, 0.7039], ["O", 0.1164, 0.7938, 0.8873], ["Mg", 0.3301, 0.2506, 0.6622], ["O", 0.4283, 0.4543, 0.667], ["O", 0.0776, 0.7496, 0.6489], ["Mg", 0.6344, 0.1378, 0.5588], ["Mg", 0.3812, 0.0298, 0.4655], ["O", 0.9666, 0.0285, 0.7473], ["O", 0.6792, 0.7174, 0.4559], ["Mg", 0.4326, 0.8249, 0.6987], ["Mg", 0.3871, 0.9045, 0.5796], ["O", 0.5673, 0.6504, 0.8308], ["Mg", 0.6368, 0.3377, 0.6244], ["O", 0.1121, 0.7008, 0.7925], ["Mg", 0.7182, 0.3105, 0.4721], ["O", 0.3508, 0.4429, 0.4385], ["Mg", 0.8505, 0.502, 0.5453], ["Mg", 0.0102, 0.0838, 0.6766], ["O", 0.4414, 0.0663, 0.5357], ["Mg", 0.2362, 0.7965, 0.3976], ["Mg", 0.6983, 0.5657, 0.4326], ["O", 0.3258, 0.4494, 0.5537], ["O", 0.763, 0.2835, 0.3989], ["Mg", 0.5093, 0.0756, 0.6719], ["Mg", 0.037, 0.3725, 0.7122], ["O", 0.3875, 0.6629, 0.7385], ["O", 0.2359, 0.0308, 0.8148], ["Mg", 0.2934, 0.0983, 0.5764], ["Mg", 0.9176, 0.3187, 0.6209], ["Mg", 0.7538, 0.2439, 0.7036], ["Mg", 0.5864, 0.2748, 0.3644], ["Mg", 0.1315, 0.9912, 0.4851], ["Mg", 0.8722, 0.3217, 0.8226], ["O", 0.86, 0.9763, 0.2592], ["O", 0.4029, 0.8379, 0.8258], ["Mg", 0.1458, 0.1085, 0.7771], ["Mg", 0.9715, 0.6866, 0.8405], ["Mg", 0.3856, 0.6647, 0.3253], ["Mg", 0.1003, 0.4006, 0.3115], ["O", 0.5869, 0.9457, 0.251], ["Mg", 0.9672, 0.824, 0.3919], ["O", 0.6273, 0.6755, 0.5799], ["Mg", 0.8419, 0.8391, 0.761], ["Mg", 0.7304, 0.021, 0.6372], ["O", 0.4603, 0.0852, 0.3259], ["Mg", 0.8535, 0.3461, 0.2812], ["Mg", 0.953, 0.8781, 0.2903], ["O", 0.1507, 0.4538, 0.6536], ["O", 0.7605, 0.0199, 0.4155], ["O", 0.3726, 0.7211, 0.6348], ["Mg", 0.5939, 0.1331, 0.2745], ["O", 0.6838, 0.3313, 0.5487], ["Mg", 0.6849, 0.8467, 0.2915], ["O", 0.9143, 0.6907, 0.5295], ["Mg", 0.3019, 0.7387, 0.4878], ["O", 0.8244, 0.4762, 0.8158], ["H", 0.5269, 0.8936, 0.2242], ["H", 0.7141, 0.2624, 0.1884], ["H", 0.5925, 0.6138, 0.2425], ["H", 0.6422, 0.3851, 0.271], ["H", 0.5038, 0.4128, 0.907], ["H", 0.1112, 0.8596, 0.9081], ["H", 0.6364, 0.9323, 0.9128], ["H", 0.9494, 0.2356, 0.9031]]}, "definitions": "The barrier for holes is the channel's valence edge less the insulator's, and that for electrons is the insulator's conduction edge less the channel's. By our own rule, the glass's valence edge passes over one filled level for every 20 anions, which in oxides usually puts it 0.2 to 0.7 eV under the highest, and with nitrogen can put it further. Its conduction edge passes over up to as many empty levels that are spread over fewer than ten atoms.", "run_times": ["r²SCAN and HSE06 on the channel in our DFT code, 2 runs (3 to 12 atoms): 24 to 45 s each on 16 vCPUs (AMD EPYC, Intel Xeon).", "melt, quench and vibrations of the glass with PET-MAD, 6 runs (132 atoms): 2,167 to 2,276 s each on 4 vCPUs (AMD EPYC).", "r²SCAN relaxation of the glass in our DFT code, 6 runs (132 atoms): 111 to 925 s each on 16 vCPUs (AMD EPYC, Intel Xeon).", "levels of the glass in our DFT code, once with HSE06 and twice with dielectric-dependent PBE0, 6 runs (132 atoms): 323 to 548 s each on 16 vCPUs (AMD EPYC).", "melt and quench of the film with PET-MAD, 16 runs (168 atoms): 2,669 to 4,823 s each on 4 vCPUs (AMD EPYC).", "relaxation of the sheet on the film with PET-MAD and D3, 16 runs (204 atoms): 609 to 923 s each on 4 vCPUs (AMD EPYC).", "r²SCAN+rVV10 relaxation of the stack in our DFT code, 16 runs (204 atoms): 79 to 272 s each on 16 vCPUs (AMD EPYC, Intel Xeon)."]}